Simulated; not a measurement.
{"formula": "RbMg4Sb3", "space_group": "P4/mmm", "property": "phonon spectrum", "method": {"name": "harmonic phonons by finite displacements in r²SCAN+rVV10", "program": "The DFT code for the forces and phonopy 4.13 for the interpolation, with our own scripts for the force constants and sums", "known_error": "In our tests of r²SCAN on insulators without moments, the highest optical frequency at Γ, without any longitudinal shift, was typically 1.3% from the measured one (91 crystals) and the entropy at 298 K 1.2% (62), with nine in ten within about 6 and 4%, but one soft polar mode was 30% too low."}, "notes": ["The force constants are from frozen waves at 8 distinct wavevectors, on a superlattice that is at least 13 Å across.", "The LO–TO splitting is from Born charges and ε∞ found by perturbation theory with r²SCAN.", "The sums over the modes are given whether or not the crystal survives to each temperature, and leave out anharmonicity and thermal expansion.", "An instability between the calculated wavevectors could be missed, as could a weak one to a uniform strain.", "The Debye temperature is that of a Debye spectrum with the same mean frequency, and can lie far from the usual one, which rests on the sound waves.", "The dispersion's lines are in the reciprocal axes of the conventional cell, and run from Γ up to the wave that doubles the primitive cell. A point with * is interpolated, which is least sure for the lowest branches, and can make a real mode imaginary. At ζ = 0 the longitudinal modes have their shift for that direction.", "The values leave out spin–orbit coupling.", "The remaining notes are on the crystal's structure and ground state.", "Without spin–orbit coupling, a narrow gap in r²SCAN+rVV10 of a compound of Sb, Te, Hg or Tl can be too wide as well as too narrow."], "structure": {"cell": {"a": 4.693, "c": 11.161}, "sites": [["Rb", "1a", 0, 0, 0], ["Mg", "4i", 0, 0.5, 0.3368], ["Sb", "1b", 0, 0, 0.5], ["Sb", "2h", 0.5, 0.5, 0.1981]], "relaxed_in": "r²SCAN+rVV10", "starting_structure": "a calculated one, made by putting other elements into a structure from the Materials Project or the Crystallography Open Database and relaxing it with the learned potential PET-OMat"}, "values": {"has_imaginary_modes": false, "highest_frequency_cm-1": 328, "optical_frequencies_at_gamma_cm-1": [46, 46, 58, 58, 63, 86, 87, 87, 124, 173, 180, 180, 187, 187, 198, 252, 262, 262, 264, 264, 280], "frequencies_at_zone_boundary_cm-1": {"Z": [16, 16, 36, 36, 37, 61, 62, 62, 87, 87, 92, 125, 173, 180, 180, 187, 187, 198, 262, 262, 262, 264, 264, 280], "X": [41, 48, 54, 55, 58, 68, 69, 74, 82, 98, 120, 121, 187, 195, 197, 199, 199, 200, 210, 253, 258, 263, 277, 283], "R": [41, 53, 54, 54, 58, 59, 69, 74, 90, 96, 119, 121, 187, 195, 197, 199, 199, 200, 210, 253, 257, 262, 273, 290], "M": [54, 56, 56, 69, 69, 81, 83, 83, 97, 106, 123, 123, 139, 140, 197, 197, 206, 206, 208, 209, 236, 292, 300, 328], "A": [54, 56, 56, 68, 68, 84, 84, 84, 95, 107, 123, 123, 139, 140, 197, 197, 206, 206, 208, 209, 236, 291, 304, 320]}, "dispersion_cm-1": {"(ζ, 0, 0)": {"ζ = 0": [0, 0, 0, 46, 49, 58, 58, 63, 86, 87, 87, 124, 173, 180, 180, 187, 198, 217, 252, 262, 264, 264, 276, 280], "ζ = 1/8*": [13, 22, 33, 46, 51, 58, 59, 69, 84, 87, 96, 124, 173, 181, 184, 189, 197, 217, 242, 261, 263, 270, 271, 280], "ζ = 1/4*": [31, 37, 49, 51, 57, 58, 59, 79, 86, 89, 108, 124, 175, 186, 189, 193, 196, 216, 223, 260, 260, 261, 276, 279], "ζ = 3/8*": [40, 47, 49, 56, 59, 60, 65, 81, 83, 95, 117, 123, 182, 192, 194, 197, 198, 208, 212, 255, 258, 261, 278, 281], "ζ = 1/2": [41, 48, 54, 55, 58, 68, 69, 74, 82, 98, 120, 121, 187, 195, 197, 199, 199, 200, 210, 253, 258, 263, 277, 283]}, "(ζ, ζ, 0)": {"ζ = 0": [0, 0, 0, 46, 49, 58, 58, 63, 86, 87, 87, 124, 173, 180, 180, 187, 198, 217, 252, 262, 264, 264, 276, 280], "ζ = 1/8*": [20, 31, 43, 49, 54, 58, 65, 71, 83, 93, 97, 124, 170, 181, 181, 190, 197, 222, 235, 255, 256, 267, 277, 284], "ζ = 1/4": [46, 48, 49, 57, 59, 72, 76, 82, 90, 104, 109, 120, 161, 168, 184, 197, 206, 212, 222, 237, 238, 261, 291, 299], "ζ = 3/8*": [54, 54, 54, 67, 72, 72, 82, 84, 96, 112, 115, 119, 146, 152, 191, 197, 200, 209, 218, 219, 229, 281, 298, 319], "ζ = 1/2": [54, 56, 56, 69, 69, 81, 83, 83, 97, 106, 123, 123, 139, 140, 197, 197, 206, 206, 208, 209, 236, 292, 300, 328]}, "(0, 0, ζ)": {"ζ = 0": [0, 0, 0, 46, 46, 58, 58, 79, 86, 87, 87, 124, 173, 180, 180, 187, 187, 198, 262, 262, 262, 264, 264, 280], "ζ = 1/8*": [5, 5, 12, 44, 44, 59, 59, 76, 87, 87, 88, 124, 173, 180, 180, 187, 187, 198, 262, 262, 262, 264, 264, 280], "ζ = 1/4*": [10, 10, 23, 41, 41, 60, 60, 70, 87, 87, 90, 125, 173, 180, 180, 187, 187, 198, 262, 262, 262, 264, 264, 280], "ζ = 3/8*": [14, 14, 32, 38, 38, 62, 62, 64, 87, 87, 92, 125, 173, 180, 180, 187, 187, 198, 262, 262, 262, 264, 264, 280], "ζ = 1/2": [16, 16, 36, 36, 37, 61, 62, 62, 87, 87, 92, 125, 173, 180, 180, 187, 187, 198, 262, 262, 262, 264, 264, 280]}}, "density_of_states": {"bin_width_cm-1": 20, "percent_of_modes": [0, 3, 15, 12, 11, 6, 3, 2, 4, 11, 10, 5, 6, 5, 5, 2, 0]}, "mean_frequency_cm-1": 149, "mean_frequency_by_element_cm-1": {"Rb": 52, "Mg": 211, "Sb": 100}, "debye_temperature_of_the_mean_frequency_K": 286, "widest_gap_cm-1": 14, "branch_groups": [{"branches": 12, "range_cm-1": [0, 125], "kinetic_energy_percent": {"Sb": 66, "Rb": 25}}, {"branches": 12, "range_cm-1": [139, 328], "kinetic_energy_percent": {"Mg": 91}}], "zero_point_energy_meV_per_atom": 27.8, "vibrational_free_energy_meV_per_atom": {"50 K": 27, "100 K": 21, "200 K": -3, "298 K": -38, "600 K": -187, "1000 K": -445}, "vibrational_entropy_J_per_K_mol_atoms": {"50 K": 6.3, "100 K": 15.5, "200 K": 29.3, "298 K": 38.5, "600 K": 55.4, "1000 K": 68.0}, "isochoric_heat_capacity_J_per_K_mol_atoms": {"50 K": 9.7, "100 K": 16.9, "200 K": 22.2, "298 K": 23.6, "600 K": 24.6, "1000 K": 24.8}, "isochoric_specific_heat_at_298_K_J_per_g_K": 0.345, "mean_on_site_force_constant_N_per_m": {"Rb": 14, "Mg": 69, "Sb": 91}, "rms_displacement_along_one_axis_at_298_K_Å": {"Rb": 0.188, "Mg": 0.125, "Sb": 0.113}, "rms_displacement_along_one_axis_at_0_K_Å": {"Rb": 0.063, "Mg": 0.063, "Sb": 0.042}, "rms_displacement_by_axis_at_298_K_Å": {"Rb": {"c": 0.178, "perpendicular to c": 0.193}, "Mg": {"c": 0.143, "perpendicular to c": 0.114}, "Sb": {"c": 0.119, "perpendicular to c": 0.11}}}, "ground_state": {"method": "r²SCAN+rVV10", "program": "dft", "energy_above_hull_meV_per_atom": 0, "magnetic_order": "none"}, "notes_on_the_results": {"notes": ["The optical frequencies at Γ are without the shift of the longitudinal modes, which takes none above the highest.", "The zone's boundary is listed only where a wave doubles the cell. The softest mode there has 79% of its kinetic energy on Sb and 21% on Mg, and moves the atoms mostly perpendicular to c."]}, "run_times": {"this_property": ["r²SCAN+rVV10 single point (8 atoms, 128 k-points): 18 s on 4 vCPUs (Intel Xeon).", "r²SCAN+rVV10 single point, 33 runs: from 7 s (8 atoms, 128 k-points) to 62 s (32 atoms, 32 k-points) on 16 vCPUs, summing to 12 min.", "r²SCAN DFPT permittivity and Born charges with their ground state (8 atoms, 100 k-points, further k-points of its own for the field's response): 24 s on 16 vCPUs (AMD EPYC).", "phonopy, phonon spectrum and thermal properties from given force constants (8 atoms): 1 s on 4 vCPUs (Intel Xeon).", "phonopy, phonon density of states from given force constants (8 atoms): 1 s on 4 vCPUs (Intel Xeon).", "phonopy, phonon dispersion from given force constants (8 atoms): 1 s on 4 vCPUs (Intel Xeon).", "Together these used 3.3 vCPU-hours."]}}